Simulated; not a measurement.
{"formula": "C4H6FeO6", "space_group": "P2_12_12_1", "property": "relaxed structure and formation energy", "method": {"name": "r²SCAN+U+rVV10 (U = 2.5 eV on Fe)", "program": "dft", "known_error": "On molecular and organic crystals with hydrogen in our tests, none with a Hubbard U, it put 14 formation energies 0.1 eV per atom below their measured enthalpies, and made volumes 5% too small, on average. Its competing phases and elements may have used any of our builds. Put on one zero, their energies agreed within 0.13 meV per atom in nine of ten, but about one magnetic run in fifty ended in another state."}, "notes": ["The hull is built from a list of measured and predicted phases of these elements, in the same method. Most of those were relaxed by a learned potential and then loosely by DFT, which in a few left the potential's cell as it was.", "The energies of the metals with a U, and of O₂, F₂ and Cl₂, each have a shift that is fitted to measured formation enthalpies.", "The formation energy leaves out zero-point energy, which matters with so much hydrogen.", "An organic compound can lie far above the hull and still keep, since its bonds change only over high barriers.", "The groups are judged by their atoms' distances, and leave out bonds to metals.", "A label such as H1 counts that element's sites, in the structure's order.", "The formation energy is relative to Fe's fitted energy, H₂ molecules, graphite and O₂'s fitted energy.", "Our list of phases has no other structure of this formula, so none was compared.", "In our tests on oxides, the gap in r²SCAN with a U missed measured ones by 0.5 eV on average, and was about as often too wide as too narrow.", "r²SCAN+U+rVV10 can choose the wrong magnetic order, or give one to a crystal that really has none."], "caution": "Some of these results are doubtful; see the notes after them.", "structure": {"cell": {"a": 7.857, "b": 8.96, "c": 8.769}, "sites": [["Fe", "4a", 0.0988, 0.0741, 0.3878], ["H", "4a", -0.0044, 0.3394, 0.5328], ["H", "4a", 0.0304, 0.36, 0.3578], ["H", "4a", 0.0965, 0.213, 0.769], ["H", "4a", 0.1309, 0.2425, 0.9653], ["H", "4a", 0.1486, 0.4967, 0.7351], ["H", "4a", 0.2325, 0.5855, 0.9572], ["C", "4a", 0.0895, 0.4446, 0.8351], ["C", "4a", 0.1017, 0.9446, 0.693], ["C", "4a", 0.1525, 0.7228, 0.3189], ["C", "4a", 0.1585, 0.2865, 0.8515], ["O", "4a", 0.077, 0.3147, 0.451], ["O", "4a", 0.0783, 0.8466, 0.3265], ["O", "4a", 0.0783, 0.604, 0.279], ["O", "4a", 0.1241, 0.5313, 0.9666], ["O", "4a", 0.1507, 0.885, 0.8172], ["O", "4a", 0.1996, 0.0044, 0.5988]], "relaxed_in": "r²SCAN+U+rVV10 (U = 2.5 eV on Fe)", "before_relaxation": {"source": "a measured one from the Crystallography Open Database", "space_group": "P2_12_12_1", "cell": {"a": 7.86, "b": 8.923, "c": 8.984}, "sites": [["Fe", "4a", 0.0969, 0.0705, 0.3882], ["H", "4a", 0.001, 0.315, 0.522], ["H", "4a", 0.041, 0.366, 0.379], ["H", "4a", 0.095, 0.2188, 0.7837], ["H", "4a", 0.1379, 0.2516, 0.9547], ["H", "4a", 0.14, 0.494, 0.7478], ["H", "4a", 0.2283, 0.5726, 0.9844], ["C", "4a", 0.0849, 0.445, 0.8356], ["C", "4a", 0.1078, 0.9437, 0.6889], ["C", "4a", 0.1542, 0.72, 0.3166], ["C", "4a", 0.1569, 0.2871, 0.8516], ["O", "4a", 0.0746, 0.3143, 0.4531], ["O", "4a", 0.078, 0.843, 0.326], ["O", "4a", 0.0837, 0.6008, 0.2731], ["O", "4a", 0.1186, 0.5328, 0.9641], ["O", "4a", 0.1579, 0.8849, 0.8099], ["O", "4a", 0.2029, 0.0029, 0.5941]]}}, "values": {"formation_energy_eV_per_atom": -0.93, "energy_above_hull_meV_per_atom": 116, "band_gap_eV": 3.08, "gap_is_direct": true, "least_direct_gap_eV": 3.08, "density_g_per_cm3": 2.22, "volume_Å3_per_atom": 9.08, "magnetic_order": "antiferromagnetic", "kind_of_order_is_decided_in_this_method": false, "net_moment_μB_per_formula_unit": 0.0, "covalent_groups_of_non_metals_per_formula_unit": {"H2O": 1, "C4H4O5": 1}, "dimensions_of_bonding": 3, "is_polar": false, "nearest_neighbours_Å": {"H–O": 0.98, "H–C": 1.09, "C–O": 1.25, "Fe–O": 2.04}, "neighbours": {"Fe": "6 O at 2.04 to 2.23 Å [FeO₆ octahedron, angles 75 to 114°]", "H1 and H2": "1 O at 0.98 to 0.99 Å, facing 1 O at 1.79 to 1.83 Å (O–H···O 152 to 179°)", "H3, H4 and H5": "1 C at 1.09 to 1.10 Å", "H6": "1 O at 0.98 Å, facing 1 O at 1.74 Å (O–H···O 177°)", "C1": "1 H at 1.10 Å, 1 O at 1.42 Å and 2 C at 1.52 Å", "C2 and C3": "2 O at 1.25 to 1.27 Å (123 to 124° apart) and 1 C at 1.51 to 1.52 Å", "C4": "2 H at 1.09 Å (107° apart) and 2 C at 1.51 and 1.52 Å (C–C–C 112°)", "O1": "2 H at 0.98 and 0.99 Å (106° apart) and 1 Fe at 2.23 Å", "O2, O3, O5 and O6": "1 C at 1.25 to 1.27 Å and 1 Fe at 2.04 to 2.11 Å (C–O–Fe 118 to 146°)", "O4": "1 H at 0.98 Å, 1 C at 1.42 Å and 1 Fe at 2.20 Å (C–O–Fe 115°)"}, "lowest_mixture_of_other_formulas": [{"formula": "H2O", "space_group": "R-3", "share_of_atoms": 0.529, "formation_energy_eV_per_atom": -1.085, "structure_is_from": "the Materials Project"}, {"formula": "FeCO3", "space_group": "C2/c", "share_of_atoms": 0.294, "formation_energy_eV_per_atom": -1.604, "structure_is_from": "the Materials Project"}, {"formula": "C", "share_of_atoms": 0.176}], "energy_above_that_mixture_meV_per_atom": 116}, "measured": ["Measured at 173 K: a = 7.860 Å, b = 8.923 Å and c = 8.984 Å (Beghidja et al., Journal of Materials Chemistry, 2006; COD 7203361). The relaxed volume is 2.0% smaller. In the measured cell, the relaxed fractional coordinates put every atom but H within 0.09 Å of its measured place, and every H within 0.28 Å. A measured place of H is often rough, above all where it was found with X-rays, which hardly see H and put it too near the atom that it is bonded to.", "Measured: volume 9.27 Å³/atom (173 K, diffraction)."], "notes_on_the_results": {"notes": ["DFT reaches this structure both by itself and after a learned potential has taken the relaxation's first steps. No distortion of lower symmetry was looked for, except any that an order of spins or orbitals brings, so the crystal may be unstable against one.", "The lowest orders that were compared lie within 1 meV per magnetic atom of each other, so in this method the crystal would order only below about 10 K, if at all, unless other pairs of spins couple more strongly.", "The magnetic order is undecided, since the lowest states are too close to rank with confidence.", "The gap depends on the order: in r²SCAN+U+rVV10 and on the same k-points, another state, with a net moment of 4.0 μB per formula unit, has a gap that is 0.10 eV narrower.", "Occupations of the d shells' natural orbitals, out of 1 for each spin, with U = 2.5 eV on Fe: Fe, majority 1.00 × 3, 0.99 × 2 and minority 0.98, 0.10, 0.08, 0.03, 0.02.", "The electrons with a U may settle in several states, and this is the lowest that a search found in this cell.", "The band gap is direct, at the zone-boundary point k = (0.5, 0, 0.5). The valence bands are as high at the zone-boundary point k = (0.5, 0, 0), to within 0.01 eV. Here k is in the reciprocal axes of the conventional cell."]}, "run_times": {"relaxation_and_ground_state": ["The learned potential PET-OMat, first guess at the structure, which DFT may not use (68 atoms): 20 s on 4 vCPUs (AMD EPYC).", "r²SCAN+U+rVV10 single point, 22 runs: from 14 s (68 atoms, 3×3×3 k-mesh, light settings) to 2.3 min (68 atoms, 72 k-points, spin-polarised) on 16 vCPUs (AMD EPYC), summing to 17 min.", "r²SCAN+U+rVV10 search for the lowest filling of the orbitals, 2 runs (68 atoms, 4 k-points, spin-polarised, light settings): 17 to 24 min each on 4 vCPUs (AMD EPYC).", "r²SCAN+U+rVV10 search for the lowest filling of the orbitals (68 atoms, 4 k-points, spin-polarised, light settings): 3.2 min on 16 vCPUs (AMD EPYC).", "r²SCAN+U+rVV10 relaxation, 2 runs (68 atoms, 3×3×3 k-mesh, spin-polarised): 2.3 min (12 steps) and 4.0 min (13 steps) on 16 vCPUs (AMD EPYC).", "r²SCAN+U+rVV10 single point with band energies, 2 runs (68 atoms, 72 k-points, spin-polarised): 1.9 min (bands at 21 k-points) and 2.5 min (bands at 54 k-points) on 16 vCPUs (AMD EPYC).", "Together these used 11 vCPU-hours."]}}